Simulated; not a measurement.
{"fragment": "CH3CH2O", "formula": "C2H5O", "covered_by": "PF3*, 3 in the cell, or 2.9 a nm²", "face": "Ru(0001)", "about": "Part of a network of reactions for the thermal atomic layer deposition of Ru on itself. The slab was cut from the crystal at rev-vdW-DF2's lattice (a = 2.711, c = 4.276 Å), and is 6.4 Å thick, with its lowest 50% of atoms held. In rev-vdW-DF2's tests of this slab with Cl, CO and an adatom, a finer k-mesh than the energies' moved an energy of adsorption by up to 0.01 eV (0.5%), a wider cell (where the site was the same) by 0.01 eV (0.6%), and more held layers by 0.07 eV (3.3%), where the percentages are of those energies' mean size.", "method": "Plane-wave PAW DFT in our DFT code. rev-vdW-DF2 made the structures and vibrations, from starts that learned potentials proposed, and r²SCAN+rVV10, optB88-vdW and RPBE are single points on those structures. optB88-vdW is close kin to rev-vdW-DF2, so their agreement shows little. RPBE has no dispersion, so it binds large fragments too weakly, to the slab and to each other. A star marks what is adsorbed. Energies are electronic, with no zero-point energy unless they say so. PET-MAD ran with D3 dispersion. The slab is Ru64, with its lowest 32 atoms held, in a cell of 1.02 nm² by 25 Å, with a dipole correction. Its k-mesh is 2×2 shifted for structures and 3×3 shifted for energies, which are extrapolated from a Gaussian smearing of 0.2 eV. Each energy had a search for lower electronic states. rev-vdW-DF2's also tested for a magnet, and the other methods have spin only where it found one. In a bond or a structure the slab's atoms are marked (s) and the layer's (l), and z is from the slab's highest atom under the layer alone. Atoms count as bonded within 1.22 times the sum of their covalent radii plus 0.1 Å, and hollows of different stacking aren't told apart. Wavenumbers are with the slab held still, so by the reduced mass the stretch of a bond to one of its atoms is too low, by up to about half where that atom is much the lighter. The layer is held still too, so the stretch of a heavy atom's bond to one of its light atoms can be several times too low. The layer's copies are spectators, and whatever the equation names is added to them. Every structure has that same count, which stay whole on the slab but are arranged anew, and its energy is taken against the layer alone, as its own search arranged it, which needn't be the lowest way. What is added can squeeze the spectators into the rest of a small cell, which can cost more than on a wide face at this coverage. Only a metal atom that is added, bare or in a complex, may bond to spectators, and not if one of its ligands is their like. Any other bond to one counts as another species, and so as another step. Whether such a layer would form, or last at a process's temperature, isn't tested here.", "the_layer_alone_in_rev-vdW-DF2": {"copies_by_their_bonds": {"P to 1 Ru": 3}}, "known_errors": ["Against 9 binding energies of H, O and small molecules on Ru, Rh and Ir, derived from measurements, the mean absolute error was 0.33 eV (29% of the mean size) in rev-vdW-DF2, 0.49 (43%) in r²SCAN+rVV10, 0.33 (29%) in optB88-vdW and 0.29 (25%) in RPBE. In rev-vdW-DF2, all of them were too strong. RPBE's error is mostly that of NH₃ and two alkanes, which it binds too weakly or not at all. In rev-vdW-DF2, 7 differences between them of over 0.2 eV (0.61 on average) were 25% off, and 100% had the right sign. So rev-vdW-DF2 missed our pass mark (0.2 eV and 25%, with differences under 50% off and 85% right in sign). Trends between faces are barely tested. No measured case had a halogen, a precursor or a large ligand, or was on Mo or a compound.", "That check is of clean faces. Among spectators only two values were checked, water's binding among O on Ru and CO's barrier to burning among O on Rh (with 0.44 of a layer, against the measured 0.5), and the mean absolute error was 0.18 eV (20% of the mean size) in rev-vdW-DF2, 0.33 (37%) in r²SCAN+rVV10, 0.18 (21%) in optB88-vdW and 0.27 (30%) in RPBE. These are too few for a pass.", "A lower arrangement may exist. A fragment that is no step's reactant has seldom had such a start.", "Of 161 random states and tops on covered faces, a search twice as long from another seed found one lower by over 0.1 eV for 29 (18%), by 1.12 eV at most, and only a higher one for 25. It found one for 1 of the 2 that had none.", "In 14 random cases with no spin in the narrower cells, VASP's r²SCAN+rVV10 gave the saddles' heights over their two ends within 0.008 eV of this program's on average (1.0% of their mean size), and 0.04 eV at worst."], "search": "The learned potential PET-MAD relaxed 72 starts, and then 32 changes to the lowest. Some were set aside, as a spectator broke up (2 starts); it broke up (1 start). Another learned potential relaxed the lowest again. DFT relaxed 5 of the proposed structures.", "reaction": "2 CH4(g) + H2O(g) → CH3CH2O* + 2.5 H2(g)", "its_energy_eV": {"covered": {"rev-vdW-DF2": 0.64, "r²SCAN+rVV10": 0.68, "optB88-vdW": 0.51, "RPBE": 1.95, "range": "1.44 eV, 152% of their mean size (0.17 eV without RPBE)", "signs": "agree"}, "clean": {"rev-vdW-DF2": 0.7, "r²SCAN+rVV10": 0.72, "optB88-vdW": 0.62, "RPBE": 1.83}}, "rise_from_the_clean_face_eV": {"rev-vdW-DF2": -0.06, "r²SCAN+rVV10": -0.04, "optB88-vdW": -0.11, "RPBE": 0.11, "range": "0.22 eV, of values near zero (0.07 eV without RPBE)", "signs": "differ, but only by RPBE's"}, "in_rev-vdW-DF2": {"bonded": "O to 3 Ru", "bonded_on_the_clean_face": "O to 3 Ru", "bonds_to_the_slab_Å": {"O8–Ru(s)": [2.14, 2.15, 2.16]}, "own_bonds_Å": {"C1–H2": 1.1, "C1–H3": 1.1, "C1–H4": 1.1, "C1–C5": 1.51, "C5–H6": 1.1, "C5–H7": 1.1, "C5–O8": 1.46}, "bader_charge_e": -0.41, "bader_charges_e": {"C1": 0.02, "H2": 0.03, "H3": 0.01, "H4": 0.02, "C5": 0.43, "H6": 0.04, "H7": 0.05, "O8": -1.0}, "work_function_eV": {"the_layer_alone": 5.68, "with_it": 5.17}, "wavenumbers_cm-1": "80 86 142 190 226 291 326 488 795 835 972 1068 1118 1248 1326 1352 1423 1432 1447 2938 2959 2997 3013 3021", "to_the_nearest_spectators_Å": ["H6–F(l) 2.46", "H7–F(l) 2.51", "H4–F(l) 2.60"], "structure_Å": "C1 0.00 0.00 3.34; H2 0.01 0.02 4.44; H3 0.08 1.04 2.98; H4 0.88 -0.57 3.00; C5 -1.28 -0.65 2.86; H6 -1.34 -1.70 3.16; H7 -2.17 -0.11 3.20; O8 -1.33 -0.63 1.40; Ru(s) -2.69 -1.38 -0.09; Ru(s) 0.02 -1.40 -0.08; Ru(s) -1.34 0.93 -0.10; F(l) -2.63 -3.79 2.96; F(l) -2.24 2.40 3.14; F(l) 3.47 -0.32 2.99"}, "run_times": ["a search for a fragment's layers with the learned potential PET-MAD (96 atoms): 1,696 s on 16 vCPUs (AMD EPYC).", "anneals by molecular dynamics, and relaxations with a learned potential, and not DFT (76 atoms): 89 s on one shared H100.", "relaxations with a learned potential, and not DFT, 2 runs (76 to 84 atoms): 1 to 2 s each on one shared H100.", "rev-vdW-DF2 relaxation of a slab in our DFT code, 9 runs (76 to 84 atoms): 71 to 247 s each on 16 vCPUs (AMD EPYC, Intel Xeon).", "rev-vdW-DF2 single point on a slab in our DFT code, with a search for lower electronic states, 4 runs (76 to 84 atoms): 37 to 569 s each on 16 vCPUs (AMD EPYC, Intel Xeon).", "a search for a fragment's poses with the learned potential PET-MAD (72 atoms): 322 s on 16 vCPUs (AMD EPYC).", "a search for a fragment's poses among spectators with the learned potential PET-MAD (84 atoms): 577 s on 16 vCPUs (Intel Xeon).", "r²SCAN+rVV10 single point on a slab in our DFT code, with a search for lower electronic states, 2 runs (76 to 84 atoms): 176 to 739 s each on 16 vCPUs (AMD EPYC, Intel Xeon).", "optB88-vdW single point on a slab in our DFT code, with a search for lower electronic states, 2 runs (76 to 84 atoms): 54 to 214 s each on 16 vCPUs (AMD EPYC, Intel Xeon).", "RPBE single point on a slab in our DFT code, with a search for lower electronic states, 2 runs (76 to 84 atoms): 43 to 65 s each on 16 vCPUs (AMD EPYC).", "rev-vdW-DF2 force constants of an adsorbate by finite differences in our DFT code, 2 runs (84 atoms): 559 to 624 s each on 16 vCPUs (AMD EPYC, Intel Xeon)."]}